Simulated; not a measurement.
{"formula": "CaSbF5", "space_group": "Cc", "property": "electric field gradients and quadrupole couplings", "method": {"name": "r²SCAN", "program": "dft", "known_error": "In our tests on 74 crystals, 83 quadrupole couplings of various elements lay typically 10% from the measured ones, and within 25% four times in five, though small ones can be far off."}, "notes": ["The gradients are for atoms at rest. Vzz is the tensor's principal value of largest size. A coupling is the size of eQVzz/h, for the isotope's tabulated quadrupole moment Q (Stone, IAEA, INDC(NDS)-0833, 2021). A site's number counts its element's sites in the structure's order.", "Spin–orbit coupling is left out, which can move the gradients at and beside Sb. In our tests it moved some heavy elements' by next to nothing, and Bi's in Bi₂Se₃ by over half.", "The remaining notes are on the crystal's structure and ground state.", "The gap of a halide in r²SCAN is typically 25 to 35% too narrow, by our tests."], "caution": "Some of these results are doubtful; see the notes after them.", "values": {"sites": {"Ca": {"Vzz_1e21_V_per_m2": 3.03, "asymmetry": 0.26, "isotope": "43Ca", "quadrupole_coupling_size_MHz": 2.99, "highest_NQR_line_MHz": 0.637}, "Sb": {"Vzz_1e21_V_per_m2": -25.8, "asymmetry": 0.38, "Vzz_axis": "at 23° to its shortest bond (to F)", "isotope": "121Sb", "quadrupole_coupling_size_MHz": 339, "highest_NQR_line_MHz": 98.9}, "F1": {"Vzz_1e21_V_per_m2": 4.48, "asymmetry": 0.93}, "F2": {"Vzz_1e21_V_per_m2": 7.36, "asymmetry": 0.15}, "F3": {"Vzz_1e21_V_per_m2": 9.71, "asymmetry": 0.16}, "F4": {"Vzz_1e21_V_per_m2": 12.0, "asymmetry": 0.21}, "F5": {"Vzz_1e21_V_per_m2": 10.2, "asymmetry": 0.08}}}, "structure": {"cell": {"a": 8.476, "b": 6.852, "c": 8.442, "beta": 108.54}, "sites": [["Ca", "4a", 0, 0.0042, 0], ["Sb", "4a", 0.013, 0.4555, 0.7748], ["F", "4a", 0.0238, 0.122, 0.7554], ["F", "4a", 0.2315, 0.4984, 0.9799], ["F", "4a", 0.2615, 0.0773, 0.1513], ["F", "4a", 0.4439, 0.1603, 0.4585], ["F", "4a", 0.4496, 0.2151, 0.8579]], "relaxed_in": "r²SCAN", "starting_structure": "a calculated one from the Alexandria database"}, "ground_state": {"method": "r²SCAN", "program": "dft", "energy_above_hull_meV_per_atom": 61, "magnetic_order": "none"}, "notes_on_the_results": {"notes": ["By Löwdin's projections, Sb's p orbital along the axis of Vzz holds 0.63 electrons, and the two across it 0.42 each on average. These counts move charge from anions to cations, so they compare only between sites with like neighbours, and to about 0.03 electron. In our tests such counts followed large changes of a gradient, but not always those of about 10%.", "Where the asymmetry is near 1, Vzz's sign and axis say little.", "The remaining notes are on the crystal's structure and ground state.", "Another structure of this formula, one from the Materials Project in space group Cmcm, lies 51 meV per atom below the crystal."]}, "run_times": {"this_property": ["r²SCAN single point with electric field gradients (14 atoms, 192 k-points): 12 s on 16 vCPUs (Intel Xeon).", "r²SCAN single point (14 atoms, 192 k-points): 22 s on 16 vCPUs (Intel Xeon).", "Together these used 9.1 vCPU-minutes."]}}